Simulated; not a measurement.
{"formula": "CsEr6CI12", "space_group": "R-3", "property": "Bader charges", "method": {"name": "r²SCAN+rVV10, with Bader's analysis of the density", "program": "our DFT code", "known_error": "In our tests on ten compounds of lanthanides with 4f in the core, our DFT code's charge on the lanthanide was 0.03 to 0.08 e higher than VASP's, and no other element's differed by more."}, "notes": ["A Bader charge is not an oxidation state: in a salt it's usually smaller, and in an alloy it also counts how the atoms share the space.", "Our own script averages the atoms' charges, and gives any maximum of the density on a bond between two like atoms of a non-metal or metalloid to those atoms.", "The values leave out spin–orbit coupling.", "The remaining notes are on the crystal's structure and ground state.", "Er is calculated as trivalent, with its 4f electrons held in the core, so their moment and levels are left out. Its PAW file is pslibrary's, regenerated with an added f projector that was set by agreement with VASP.", "The ground state's values with spin–orbit coupling are our DFT code's without it, plus the changes that VASP finds in r²SCAN, since our DFT code can't add it with our PAW files that hold 4f electrons in the core.", "r²SCAN+rVV10 can choose the wrong magnetic order, or give one to a crystal that really has none."], "caution": "The crystal's structure or ground state is in some doubt; see the notes after the results.", "values": {"mean_charges_e": {"Cs": 0.85, "Er": 1.66, "C": -2.5, "I": -0.69}, "mean_basin_volumes_Å3": {"Cs": 41.2, "Er": 16.8, "C": 21.2, "I": 45.4}}, "structure": {"cell": {"a": 10.992, "c": 20.319}, "sites": [["Cs", "3a", 0, 0, 0], ["Er", "18f", 0.041, 0.2014, 0.43], ["C", "3b", 0, 0, 0.5], ["I", "18f", 0.0471, 0.241, 0.6707], ["I", "18f", 0.049, 0.2362, 0.1647]], "relaxed_in": "r²SCAN+rVV10", "starting_structure": "a measured one from the Crystallography Open Database"}, "ground_state": {"method": "r²SCAN+rVV10", "program": "our DFT code", "energy_above_hull_meV_per_atom": 3, "magnetic_order_without_4f_moments": "antiferromagnetic"}, "notes_on_the_results": {"notes": ["The remaining notes are on the crystal's structure and ground state.", "Where a spin is spread over several atoms, as here, the gap in r²SCAN+rVV10 was typically about half of HSE06's in our tests."]}, "run_times": {"this_property": ["Our DFT code, r²SCAN+rVV10 single point with Bader charges (40 atoms, 32 k-points, spin-polarised): 3.7 min on 16 vCPUs (AMD EPYC)."]}}